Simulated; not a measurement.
{"case": "Te in place of Ge at the interface of Al(001) on Ge(001)", "method": "The results below are calculated by density functional theory, and not measured. Each follows the name of its functional. The learned potential PET-MAD relaxed 140 starting structures. From its lowest, undistorted sites, forms found in other regions and displacements of the best, r²SCAN in our DFT code (PAW, 500 eV, Gaussian smearing of 0.1 eV) relaxed 23 to 0.02 eV/Å on a shifted 3×3 k-mesh, and gave the listed sites' values on 5×5. The slab has a dipole correction. Its two ends are held, at the distance that PET-MAD's relaxation or else the clean cell gave, unless r²SCAN's stress across it was over 0.3 GPa and so reset that. HSE06, also in our DFT code, ran on the whole cell at r²SCAN's structures. Its value is its difference from r²SCAN on 3×3, added to r²SCAN's. Taking that on 2×2 instead moves the energies and shifts that are given by up to 0.02 eV. For 4 of HSE06's sites our DFT code warned that a state with a gap or unpaired electrons might lie lower, which wasn't pursued. Band edges are the bulk crystal's in the same functional, placed in the cell by the potential at its atoms. For the lower density, only each region's lowest site, and any undistorted rival of a distorted one, were relaxed again by r²SCAN in a wider cell, with spin where they had it and values on 3×3. The meshes leave a change of under about 0.03 eV between the densities unresolved. A site has spin only where a moment is given. Nothing has spin–orbit coupling.", "check_against_measurements": "This method failed its check against measurements: r²SCAN missed 14 segregation and partition energies at silicides and germanides by 0.46 eV (root mean square), against 0.28 eV for guessing zero, though nearly all of those rest on one study each and about half weren't at equilibrium. Its shifts at the lowest site missed 22 measured changes in the effective barrier, mostly at unknown densities of dopant, by 0.26 eV, against 0.29 eV for guessing no change, and had the right sign for only 11 of the 15 that were 0.1 eV or more. No measurement tested the segregation energy from the semiconductor's interior, which site is lowest, the barriers themselves, or any value in HSE06 or at the lower density.", "numerical_checks": "In 24 cases at contacts, r²SCAN single points in VASP came within 0.08 eV of our DFT code's for one segregation energy each and any shift, and a finer k-mesh moved those by up to 0.04 eV. A longer search found no lower site for that energy but for a form of Se in Si that only a dense sheet can take. A slab thinner by a fifth moved four dopants' energies at one contact by up to 0.07 eV from the semiconductor's interior and 0.13 eV from the metal's.", "limits": "This is one ordered interface at 0 K, with one dopant atom in each cell. It has no steps, dislocations, vacancies, clusters or second phases, which can dominate a real sample, and nothing tests whether so much of the dopant would dissolve.", "interface": "Calculated figures here are r²SCAN's, unless another method is named. Al (fcc, space group Fm-3m, with a = 3.99 Å before straining) is laid with its (001) face on Ge(001), and its [1 0 0] direction along the semiconductor's [1 1 0]. The semiconductor has r²SCAN's own lattice, and the contact is strained to fit it, by +0.5% both along that direction and across it. This orientation was picked because it fits a small cell, and needn't be the one in which a real film grows. The Ge ends in a plane of 4 Ge. The next plane has 8 Al, and the one over it 8 Al. The bonds from the semiconductor to the contact, up to 1.2 times the sum of the covalent radii, are 16 Ge–Al of 2.63 to 2.77 Å. The slab has 28 Å of the semiconductor under 16 Å of the contact. The contact's far face is held on the strained crystal's sites, and is bare. Hydrogen closes every bond of the semiconductor's far face. The learned potential PET-MAD searched over where the contact begins and how the two lie, with single atoms of Al added or removed, and r²SCAN relaxed 9 of its lowest structures. The lowest of those was taken. Short anneals with that potential then found no lower arrangement of the same atoms. The search may have missed a lower structure, and kept only abrupt ones, so any mixing or further reaction of the two crystals is left out. The structure wasn't compared with a measured one.", "definitions": "The segregation energy is that of the cell with Te on the lowest site found at the interface, less that with it on the lowest found in one side's interior, both in place of Ge. It is negative where the dopant prefers the interface, which reaches from about 4.1 Å under the boundary to 3.9 Å over it. The boundary is the height at which Ge, below, meets Al. The energies in sites count from that lowest site at the interface. Every cell is neutral and has one dopant, so in an interior too the dopants form a sheet. Its carriers can pass to the other side, 1 to 2 nm away, so that reference isn't a bulk crystal's at a set Fermi level. The shift is the doped cell's barrier for electrons less the clean cell's, from the electrostatic potential at the deep atoms of each side, so that it includes any band bending in the first 1 to 2 nm. The barrier for holes changes by as much the other way. A barrier lies between the Fermi level and a band edge of bulk Ge, and is negative where the Fermi level is in that band. Te was also tried in place of Al or as an interstitial, with DFT only where the potential put that near the lowest. Sites that replace different atoms are compared at the chemical potentials that the crystals Ge and Al set.", "warnings": ["Some of these results are doubtful; see the notes after them."], "dopant_density_in_1e14_per_cm2": 1.55, "segregation_energy_eV": {"from the interior of Ge": {"r2SCAN": null, "HSE06": null}}, "electron_barrier_shift_eV": {"r2SCAN": -0.02, "HSE06": -0.03}, "lowest_site_at_the_interface": {"relaxed_in": "r2SCAN", "place": "the first atomic layer of Ge", "sort": "in place of Ge", "height_over_the_boundary_A": -1.1, "neighbours": "2 Ge at 2.74 Å and 4 Al at 2.88 to 3.00 Å", "replaces_atom": 80}, "barriers_eV": {"r2SCAN": {"clean": {"for electrons": 0.16, "for holes": 0.19}, "doped": {"for electrons": 0.14, "for holes": 0.21}}, "HSE06": {"clean": {"for electrons": 0.41, "for holes": 0.34}, "doped": {"for electrons": 0.38, "for holes": 0.37}}}, "at_a_lower_density_in_r2SCAN": {"dopant_density_in_1e14_per_cm2": 0.78, "segregation_energy_eV": {"from the interior of Ge": null}, "electron_barrier_shift_eV": null, "neighbours_at_the_interface": "2 Ge at 2.72 to 2.73 Å and 4 Al at 2.88 to 3.02 Å"}, "over_all_sorts_of_site_in_r2SCAN": {"lowest_sort": {"at the interface": "in place of Ge", "inside Al": "in place of Al"}, "segregation_energy_eV": {"from the interior of Al": -1.49}, "electron_barrier_shift_eV": -0.02}, "sites": [{"relaxed_in": "r2SCAN", "place": "the interior of Ge", "sort": "in place of Ge", "height_over_the_boundary_A": -15.2, "neighbours": "2 Ge at 2.61 Å", "replaces_atom": 40, "an_atom_beside_it_bonds_to_one_beside_its_copy_in_the_next_cell": true, "largest_move_of_another_atom_A": 0.8, "counts_as_the_interface": false, "energy_eV": {"r2SCAN": 1.56, "HSE06": 1.59}, "raises_the_upper_ends_levels_against_the_lowers_by_eV": {"r2SCAN": -0.14}}, {"relaxed_in": "r2SCAN", "place": "the sixth atomic layer of Ge", "sort": "in place of Ge", "height_over_the_boundary_A": -8.2, "neighbours": "4 Ge at 2.74 to 2.78 Å", "replaces_atom": 45, "counts_as_the_interface": false, "energy_eV": {"r2SCAN": 1.47}, "raises_the_upper_ends_levels_against_the_lowers_by_eV": {"r2SCAN": 0.42}}, {"relaxed_in": "r2SCAN", "place": "the third atomic layer of Ge", "sort": "in place of Ge", "height_over_the_boundary_A": -4.0, "neighbours": "4 Ge at 2.70 to 2.77 Å", "replaces_atom": 78, "counts_as_the_interface": true, "energy_eV": {"r2SCAN": 0.85, "HSE06": 0.87}, "electron_barrier_shift_eV": {"r2SCAN": -0.28, "HSE06": -0.38}}, {"relaxed_in": "r2SCAN", "place": "the second atomic layer of Ge", "sort": "in place of Ge", "height_over_the_boundary_A": -2.7, "neighbours": "4 Ge at 2.63 to 3.00 Å", "replaces_atom": 79, "counts_as_the_interface": true, "energy_eV": {"r2SCAN": 0.11}, "electron_barrier_shift_eV": {"r2SCAN": -0.1}}, {"relaxed_in": "r2SCAN", "place": "the first atomic layer of Ge", "sort": "in place of Ge", "height_over_the_boundary_A": -1.1, "neighbours": "2 Ge at 2.74 Å and 4 Al at 2.88 to 3.00 Å", "replaces_atom": 80, "counts_as_the_interface": true, "energy_eV": {"r2SCAN": 0.0, "HSE06": 0.0}, "electron_barrier_shift_eV": {"r2SCAN": -0.02, "HSE06": -0.03}}, {"relaxed_in": "r2SCAN", "place": "the first atomic layer of Ge", "sort": "in place of Ge", "height_over_the_boundary_A": -1.0, "neighbours": "4 Al at 2.81 to 2.84 Å and 2 Ge at 3.32 to 3.33 Å", "replaces_atom": 80, "an_atom_beside_it_bonds_to_one_beside_its_copy_in_the_next_cell": true, "largest_move_of_another_atom_A": 0.8, "counts_as_the_interface": true, "energy_eV": {"r2SCAN": 0.07, "HSE06": 0.14}, "electron_barrier_shift_eV": {"r2SCAN": null, "HSE06": null}}, {"relaxed_in": "r2SCAN", "place": "the interior of Al", "sort": "in place of Al", "height_over_the_boundary_A": 6.9, "neighbours": "12 Al at 2.92 to 2.95 Å", "replaces_atom": 86, "counts_as_the_interface": false, "energy_eV": {"r2SCAN": 1.53}}, {"relaxed_in": "r2SCAN", "place": "the interior of Al", "sort": "in place of Al", "height_over_the_boundary_A": 7.0, "neighbours": "12 Al at 2.89 to 2.98 Å", "replaces_atom": 83, "counts_as_the_interface": false, "energy_eV": {"r2SCAN": 1.49}}], "change_in_an_electrons_potential_energy": {"about": "In r²SCAN, with the dopant on that lowest site: the median over the other atoms in slices of 4 Å, against the deep atoms of Ge.", "height_over_the_boundary_A": [-29, -26, -22, -18, -13, -10, -6, -2, 2, 6, 10, 14, 17], "eV": [0.0, 0.0, 0.0, 0.0, 0.0, 0.0, -0.01, -0.04, 0.03, 0.03, 0.02, 0.02, 0.01]}, "why_null": ["For the lower density's energy from Ge and the lower density's shift: the wider cell rearranged away from the dopant.", "For r²SCAN's segregation energy from Ge, HSE06's segregation energy from Ge and a shift in sites: a site's form may exist only in a dense sheet, and no wider cell bore it out."], "structures": {"about": "Cartesian positions in Å, both relaxed in r²SCAN. The doped one has the lowest site at the interface, and began from PET-MAD's relaxed structure. Atoms count from 1.", "cell": [[8.0261, 0.0, 0.0], [0.0, 8.0261, 0.0], [0.0, 0.0, 60.7106]], "boundary_z": 37.21, "held_atoms": [1, 2, 8, 9, 15, 16, 22, 23, 29, 30, 31, 32, 33, 34, 35, 36, 128, 129, 133, 134, 138, 139, 143, 144, 148, 149, 153, 154, 158, 159, 163, 164], "clean": ["Ge 4.321 4.016 8.206", "Ge 3.968 6.022 9.535", "Ge 5.979 2.009 10.953", "Ge 6.029 4.016 12.371", "Ge 0.010 0.002 13.792", "Ge 0.005 2.009 15.214", "Ge 2.012 6.021 16.637", "Ge 4.321 0.003 8.206", "Ge 3.968 2.009 9.535", "Ge 5.979 6.022 10.953", "Ge 6.029 0.002 12.371", "Ge 0.010 4.015 13.792", "Ge 0.005 6.022 15.214", "Ge 2.012 2.008 16.637", "Ge 0.307 4.016 8.206", "Ge 7.981 6.022 9.535", "Ge 1.966 2.009 10.952", "Ge 2.016 4.015 12.371", "Ge 4.023 0.002 13.792", "Ge 4.018 2.009 15.214", "Ge 6.025 6.021 16.637", "Ge 0.308 0.003 8.206", "Ge 7.981 2.009 9.535", "Ge 1.966 6.022 10.952", "Ge 2.016 0.002 12.371", "Ge 4.023 4.015 13.792", "Ge 4.018 6.022 15.214", "Ge 6.025 2.008 16.637", "H 5.827 4.016 7.945", "H 3.671 4.016 6.823", "H 5.828 0.003 7.946", "H 3.671 0.003 6.823", "H 1.815 4.016 7.948", "H 7.686 4.016 6.822", "H 7.685 0.004 6.822", "H 1.815 0.003 7.946", "Ge 2.012 0.002 18.060", "Ge 4.019 4.015 19.483", "Ge 4.019 6.021 20.907", "Ge 6.026 2.008 22.330", "Ge 6.027 4.014 23.754", "Ge 0.007 0.001 25.177", "Ge 0.008 2.007 26.601", "Ge 2.014 6.020 28.024", "Ge 2.015 0.000 29.448", "Ge 4.022 4.013 30.872", "Ge 2.012 4.015 18.060", "Ge 4.019 0.001 19.483", "Ge 4.019 2.008 20.907", "Ge 6.026 6.021 22.330", "Ge 6.027 0.001 23.754", "Ge 0.007 4.014 25.177", "Ge 0.008 6.020 26.601", "Ge 2.014 2.007 28.024", "Ge 2.015 4.013 29.448", "Ge 4.021 0.000 30.872", "Ge 6.025 0.002 18.060", "Ge 0.006 4.014 19.483", "Ge 0.006 6.021 20.907", "Ge 2.013 2.008 22.330", "Ge 2.014 4.014 23.754", "Ge 4.020 0.001 25.177", "Ge 4.021 2.007 26.601", "Ge 6.027 6.020 28.024", "Ge 6.028 0.000 29.448", "Ge 0.008 4.013 30.872", "Ge 6.025 4.015 18.060", "Ge 0.006 0.001 19.483", "Ge 0.006 2.008 20.907", "Ge 2.013 6.021 22.330", "Ge 2.014 0.001 23.754", "Ge 4.020 4.014 25.177", "Ge 4.021 6.020 26.601", "Ge 6.027 2.007 28.024", "Ge 6.028 4.013 29.447", "Ge 0.009 0.000 30.872", "Ge 4.022 6.020 32.296", "Ge 6.029 2.006 33.722", "Ge 6.030 4.013 35.158", "Ge 0.011 -0.001 36.727", "Al 4.026 6.018 38.415", "Al 6.033 8.024 42.441", "Al 4.027 8.023 44.423", "Al 6.033 6.017 40.455", "Al 4.027 6.017 42.447", "Al 2.021 6.017 44.401", "Al 0.013 4.011 40.532", "Al 2.019 4.011 38.607", "Ge 4.022 2.006 32.296", "Ge 6.029 6.019 33.721", "Ge 6.030 0.000 35.158", "Ge 0.011 4.012 36.727", "Al 4.026 2.005 38.416", "Al 6.033 4.011 42.441", "Al 4.027 4.010 44.423", "Al 6.033 2.004 40.455", "Al 4.027 2.004 42.447", "Al 2.021 2.004 44.401", "Al 0.013 8.024 40.532", "Al 2.019 8.024 38.607", "Ge 0.009 6.019 32.296", "Ge 2.016 2.006 33.721", "Ge 2.017 4.013 35.158", "Ge 4.024 8.025 36.727", "Al 0.013 6.018 38.416", "Al 2.020 8.024 42.441", "Al 0.014 8.023 44.423", "Al 2.020 6.017 40.455", "Al 0.014 6.017 42.447", "Al 6.034 6.017 44.401", "Al 4.026 4.011 40.532", "Al 6.032 4.011 38.607", "Ge 0.009 2.007 32.296", "Ge 2.016 6.019 33.722", "Ge 2.017 0.000 35.158", "Ge 4.024 4.012 36.727", "Al 0.013 2.005 38.415", "Al 2.020 4.011 42.441", "Al 0.014 4.010 44.423", "Al 2.020 2.004 40.455", "Al 0.014 2.004 42.447", "Al 6.034 2.004 44.401", "Al 4.026 8.024 40.532", "Al 6.032 8.024 38.607", "Al 6.034 8.023 46.364", "Al 4.028 8.023 48.312", "Al 2.022 8.022 50.267", "Al 0.016 8.022 52.225", "Al 6.041 8.022 54.211", "Al 4.028 6.016 46.370", "Al 2.022 6.016 48.319", "Al 0.016 6.016 50.270", "Al 6.035 6.015 52.225", "Al 4.035 6.015 54.211", "Al 6.034 4.010 46.364", "Al 4.028 4.010 48.312", "Al 2.022 4.009 50.267", "Al 0.016 4.009 52.225", "Al 6.041 4.009 54.211", "Al 4.028 2.003 46.370", "Al 2.022 2.003 48.319", "Al 0.015 2.003 50.270", "Al 6.035 2.002 52.225", "Al 4.035 2.002 54.211", "Al 2.021 8.023 46.364", "Al 0.015 8.023 48.312", "Al 6.035 8.022 50.267", "Al 4.029 8.022 52.225", "Al 2.028 8.022 54.211", "Al 0.015 6.016 46.370", "Al 6.035 6.016 48.319", "Al 4.029 6.016 50.270", "Al 2.022 6.015 52.225", "Al 0.022 6.015 54.211", "Al 2.021 4.010 46.364", "Al 0.015 4.010 48.312", "Al 6.035 4.009 50.267", "Al 4.029 4.009 52.225", "Al 2.028 4.009 54.211", "Al 0.015 2.003 46.370", "Al 6.035 2.003 48.319", "Al 4.029 2.003 50.270", "Al 2.022 2.002 52.225", "Al 0.022 2.002 54.211"], "doped": ["Ge 4.321 4.016 8.077", "Ge 3.968 6.023 9.406", "Ge 5.979 2.008 10.821", "Ge 6.029 4.015 12.236", "Ge 0.010 0.001 13.654", "Ge 0.005 2.008 15.074", "Ge 2.011 6.021 16.494", "Ge 4.321 0.003 8.077", "Ge 3.968 2.009 9.406", "Ge 5.979 6.022 10.821", "Ge 6.029 0.002 12.236", "Ge 0.010 4.014 13.655", "Ge 0.005 6.021 15.074", "Ge 2.011 2.007 16.494", "Ge 0.307 4.016 8.078", "Ge 7.981 6.022 9.406", "Ge 1.966 2.009 10.820", "Ge 2.016 4.015 12.236", "Ge 4.023 0.001 13.655", "Ge 4.018 2.008 15.075", "Ge 6.025 6.021 16.494", "Ge 0.308 0.003 8.077", "Ge 7.981 2.009 9.406", "Ge 1.966 6.022 10.821", "Ge 2.016 0.002 12.236", "Ge 4.023 4.014 13.655", "Ge 4.018 6.021 15.075", "Ge 6.025 2.007 16.494", "H 5.828 4.016 7.816", "H 3.671 4.016 6.694", "H 5.828 0.003 7.817", "H 3.672 0.003 6.694", "H 1.815 4.016 7.819", "H 7.686 4.016 6.693", "H 7.685 0.004 6.693", "H 1.815 0.003 7.817", "Ge 2.012 0.001 17.915", "Ge 4.019 4.013 19.333", "Ge 4.020 6.018 20.754", "Ge 6.026 2.008 22.176", "Ge 6.027 4.013 23.600", "Ge 0.009 -0.001 25.007", "Ge 0.009 1.998 26.432", "Ge 2.011 6.025 27.858", "Ge 2.017 -0.001 29.293", "Ge 4.022 4.011 30.648", "Ge 2.012 4.014 17.914", "Ge 4.019 0.000 19.335", "Ge 4.020 2.008 20.754", "Ge 6.026 6.018 22.176", "Ge 6.025 -0.001 23.593", "Ge 0.009 4.012 25.020", "Ge 0.009 6.026 26.433", "Ge 2.010 1.998 27.858", "Ge 2.000 4.012 29.264", "Ge 4.023 -0.002 30.721", "Ge 6.026 0.001 17.915", "Ge 0.006 4.013 19.335", "Ge 0.007 6.019 20.757", "Ge 2.015 2.008 22.176", "Ge 2.016 4.012 23.600", "Ge 4.022 -0.001 25.018", "Ge 4.022 2.003 26.443", "Ge 6.034 6.025 27.858", "Ge 6.029 -0.001 29.293", "Ge 0.010 4.011 30.711", "Ge 6.026 4.014 17.914", "Ge 0.006 0.000 19.336", "Ge 0.007 2.007 20.757", "Ge 2.015 6.018 22.176", "Ge 2.018 -0.001 23.594", "Ge 4.022 4.012 25.023", "Ge 4.022 6.021 26.442", "Ge 6.034 1.998 27.858", "Ge 6.044 4.012 29.265", "Ge 0.011 -0.002 30.719", "Ge 4.023 5.980 32.100", "Ge 6.012 2.066 33.547", "Ge 6.032 4.011 35.091", "Te 0.011 -0.005 36.431", "Al 4.026 6.004 38.373", "Al 6.038 8.022 42.440", "Al 4.027 8.022 44.426", "Al 6.020 6.003 40.453", "Al 4.027 6.012 42.441", "Al 2.021 6.017 44.403", "Al 0.013 4.009 40.525", "Al 2.031 4.009 38.582", "Ge 4.023 2.042 32.100", "Ge 6.012 5.957 33.547", "Ge 5.793 -0.002 34.859", "Ge 0.012 4.009 36.710", "Al 4.026 2.013 38.373", "Al 6.036 4.009 42.450", "Al 4.027 4.009 44.425", "Al 6.020 2.014 40.453", "Al 4.026 2.005 42.441", "Al 2.021 2.000 44.403", "Al 0.013 8.022 40.487", "Al 2.051 8.022 38.631", "Ge 0.011 6.016 32.142", "Ge 2.035 2.066 33.548", "Ge 2.016 4.011 35.091", "Ge 4.026 8.022 36.699", "Al 0.013 5.972 38.461", "Al 2.015 8.022 42.441", "Al 0.014 8.022 44.420", "Al 2.032 6.003 40.454", "Al 0.014 6.024 42.434", "Al 6.034 6.017 44.402", "Al 4.026 4.009 40.514", "Al 6.020 4.008 38.582", "Ge 0.011 2.006 32.142", "Ge 2.035 5.957 33.548", "Ge 2.255 -0.002 34.860", "Ge 4.025 4.009 36.676", "Al 0.013 2.045 38.461", "Al 2.018 4.009 42.450", "Al 0.014 4.009 44.429", "Al 2.032 2.014 40.454", "Al 0.014 1.994 42.434", "Al 6.034 2.000 44.402", "Al 4.025 8.022 40.527", "Al 5.998 8.022 38.632", "Al 6.038 8.022 46.367", "Al 4.029 8.022 48.314", "Al 2.024 8.022 50.270", "Al 0.016 8.022 52.225", "Al 6.041 8.022 54.211", "Al 4.028 6.023 46.369", "Al 2.023 6.018 48.322", "Al 0.016 6.021 50.272", "Al 6.036 6.015 52.225", "Al 4.035 6.015 54.211", "Al 6.036 4.009 46.365", "Al 4.028 4.009 48.314", "Al 2.025 4.009 50.273", "Al 0.016 4.009 52.225", "Al 6.041 4.009 54.211", "Al 4.028 1.995 46.368", "Al 2.023 1.999 48.322", "Al 0.016 1.997 50.272", "Al 6.036 2.002 52.225", "Al 4.035 2.002 54.211", "Al 2.018 8.022 46.367", "Al 0.015 8.022 48.318", "Al 6.033 8.022 50.270", "Al 4.029 8.022 52.225", "Al 2.028 8.022 54.211", "Al 0.015 6.015 46.369", "Al 6.034 6.018 48.322", "Al 4.029 6.015 50.270", "Al 2.022 6.015 52.225", "Al 0.022 6.015 54.211", "Al 2.020 4.009 46.365", "Al 0.015 4.009 48.323", "Al 6.032 4.009 50.273", "Al 4.029 4.009 52.225", "Al 2.028 4.009 54.211", "Al 0.015 2.002 46.369", "Al 6.034 1.999 48.322", "Al 4.029 2.003 50.271", "Al 2.022 2.002 52.225", "Al 0.022 2.002 54.211"]}, "notes_on_the_results": {"warnings": ["On some of the other sites r²SCAN's Fermi level reaches a band edge, which limits their shifts.", "On one or more of the main sites, an atom beside Te bonds to one beside its copy in the next cell. A lone dopant may not be able to take that form, so any values at the lower density are the better guide."]}, "run_times": ["r²SCAN relaxation in our DFT code, 32 runs (164 atoms): 138 to 866 s each on 16 vCPUs (AMD EPYC).", "search of the dopant's sites with the learned potential PET-MAD (164 atoms): 334 s on 16 vCPUs (Intel Xeon).", "r²SCAN single point in our DFT code, 25 runs (1 to 164 atoms): 5 to 409 s each on 16 vCPUs (AMD EPYC).", "HSE06 single point in our DFT code, 5 runs (164 atoms): 216 to 418 s each on 60 vCPUs (AMD EPYC, Intel Xeon).", "HSE06 single point in our DFT code, 5 runs (164 atoms): 112 to 157 s each on 32 vCPUs (AMD EPYC).", "r²SCAN relaxation in our DFT code, 6 runs (328 atoms): 268 to 556 s each on 32 vCPUs (AMD EPYC).", "r²SCAN single point in our DFT code, 3 runs (328 atoms): 477 to 571 s each on 32 vCPUs (AMD EPYC, Intel Xeon).", "r²SCAN band edges of a bulk crystal in our DFT code, 2 runs (2 atoms): 6 to 7 s each on 16 vCPUs (AMD EPYC).", "HSE06 band edges of a bulk crystal in our DFT code (2 atoms): 9 s on 16 vCPUs (AMD EPYC)."]}